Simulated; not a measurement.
{"series": "Guests making the same hops into vacancies of amorphous W₂C, in which only the guest changes", "guest": "Ga", "host": "amorphous W₂C", "what": "One Ga atom on a site of W, hopping into a vacancy of that site's element beside it. A real glass needn't diffuse by vacancies, which can close up, above all when it's warm.", "method": "Plane-wave PAW DFT in our DFT code, in neutral cells at the host's own lattice, with a Gaussian smearing of 0.1 eV and no vibrational terms. r²SCAN relaxed the atoms to about 0.025 eV/Å, and ran climbing-image elastic bands to 0.06, at the one k-point (¼, ¼, ¼) and without the program's default test that a top has only one unstable direction. Its energies are single points with a search for lower electronic states, on a shifted 2×2×2 mesh, with a smooth cutoff centred on 510 eV, and are extrapolated to no smearing. PBEsol and RPBE have the same structures, scaled to the host's volume in that functional, with no relaxation or search of their own, so a very low barrier can come out negative. They start from r²SCAN's state, or for a foreign guest from V to Ni afresh, with a moment on it.", "search": "The learned potential PET-MAD-S 1.6 tried 24 random vacancies, each with up to three of its nearest like atoms. 24 stayed open at both ends of a hop with a barrier, and each took its easiest such hop. r²SCAN ran 12 of them for the host's own atom, and these are among those that it confirmed. So they aren't a fair sample of all its sites, and probably favour that atom over a guest. A guest starts from that atom's band. The potential also relaxed three bowed paths for it, and r²SCAN ran the lowest that went another way, if that was about as low. Other neighbours' hops, and the vacancy's way back round the guest, weren't tried.", "definitions": "The substitution energy is that of exchanging a host atom for the guest, with both elements as reservoirs. It and the binding count from any lower state to which the host relaxed once its atom was put back (host_settled_by_eV). A vacancy's formation energy is against its own element too. The binding is positive where the guest makes the vacancy cheaper to form. The barrier is the path's top over its start. The activation over the host's own atom is the guest's barrier, less that atom's on the same hop and less the binding. An element's reference is its crystal, relaxed in each functional: orthorhombic (α) Ga; body-centred cubic W. A rate is (kT/h) exp(−barrier/kT), with that prefactor assumed, for a guest that is already at the start. It ignores the hop back, and so is no rate of diffusion. Neighbours lie within 0.45 Å of the sum of the two covalent radii. Charges and volumes are Bader's, and are null where the program warned of unstable basins at or beside the guest, and for Be, whose charges proved erratic. Moments are Hirshfeld's, and in a host that is otherwise no magnet a small one on the cell alone may be an artefact. atoms_near lists those within 3.6 Å of the guest, by their x, y and z from it in Å. band is at the one k-point, and gives each image's distance of the guest from its start in Å, and its energy in eV. Of the other bands, an unfinished one was usually stopped as too high, so its top is no saddle, and one to no well ends under 0.05 eV below its top. band's_warnings are the program's own codes. estimated_change_at_a_relaxed_volume_eV comes from the pressures and the bulk modulus, and isn't included in any value.", "lab_check": "This sort of host hasn't been checked. In metallic glasses, changes between guests in the main method's mean activation over the host's own atom missed those in measured activation energies of diffusion by 105% of their size.", "known_errors": "Sites differ, and one guest's barriers in one host scatter by a median 60% of their mean. A missed path leaves a barrier too high. Twice as many bowed paths from another seed moved 48 barriers by a mean of 0.000 eV (0.0% of their mean size). Going from the one k-point to the mesh moved 1309 barriers of voids and vacancies by a mean of 0.05 eV (5% of their mean size), and a 3×3×3 mesh then moved 16 voids' barriers by a mean of 0.02 eV (1% of their mean size). VASP's r²SCAN, on the same structures, differed from 23 barriers by a mean of 0.005 eV (0.5% of their mean size). The test of a top's order left 13 voids' barriers unchanged, 12 of them in metallic glasses. Three more, in trial cells of nitrides, gave no comparison, as the repeat found a lower start. No larger cell was tried.", "the_host": {"cells": "3 periodic cells with no surface, chosen from four or five for a low energy and no strong Bragg peak, though so small a cell can be partly ordered or demixed. Learned potentials quenched them from the melt (NEP89, under 1 GPa, at about 200 and 800 K/ps). The learned PET-MAD-S 1.6 annealed each briefly and kept whichever of 510 or more local disturbances, swaps of unlike atoms among them, lowered it, and r²SCAN relaxed it to about zero stress. Such a glass can still settle further, and a deposited film can be more porous, less pure or crystalline.", "atoms_in_a_cell": {"C": 36, "W": 72}, "in_r²SCAN_without_spin": {"density_g_cm3": 16.52, "one_cell's_rough_bulk_modulus_GPa": 310, "states_at_the_Fermi_level_per_eV_and_atom": 0.44, "mean_Bader_charges_e": {"C": -1.6, "W": 0.8}}}, "over_the_hops": {"on_W_sites": {"substitution_energy_eV": {"count": 4, "mean": {"r²SCAN": 0.62, "PBEsol": 0.71, "RPBE": 0.71}, "r²SCAN's_range": [0.0, 1.11], "r²SCAN's_standard_error": 0.29, "methods'_agreement_beyond_0.05_eV": {"on_each_member's_sign": {"agree": 3, "disagree": 0, "too_close_to_tell": 1}, "on_each_pair's_order": {"agree": 5, "disagree": 0, "too_close_to_tell": 1}}}, "binding_to_the_vacancy_eV": {"count": 1, "mean": {"r²SCAN": -1.27, "PBEsol": -1.17, "RPBE": -1.14}, "methods'_agreement_beyond_0.05_eV": {"on_each_member's_sign": {"agree": 1, "disagree": 0}}}, "barrier_eV": {"count": 1, "mean": {"r²SCAN": 0.79, "PBEsol": 0.66, "RPBE": 0.68}, "methods'_agreement_beyond_0.05_eV": {"on_each_member's_sign": {"agree": 1, "disagree": 0}}}, "activation_over_the_host's_own_atom_eV": {"count": 1, "mean": {"r²SCAN": 1.04, "PBEsol": 0.87, "RPBE": 0.85}, "methods'_agreement_beyond_0.05_eV": {"on_each_member's_sign": {"agree": 1, "disagree": 0}}}}}, "hops": [{"hop": 1, "cell": 2, "between_sites_of": "W", "no_barrier": "From both sites the guest relaxed to within 1 Å of one place, so it makes no hop between them.", "left_the_site": "With no vacancy beside it, the guest slid 1.3 Å off the site.", "no_binding": "The guest's places with and without the vacancy are 1.2 Å apart, so the difference between two sites might count as binding.", "doubts": ["At the start, the guest lies over 1 Å from its place in the hop of the host's own atom."], "substitution_energy_eV": {"r²SCAN": 1.11, "PBEsol": 1.22, "RPBE": 1.18}, "barrier_of_the_host's_own_atom_eV": {"r²SCAN": 1.32, "PBEsol": 1.24, "RPBE": 1.26}, "vacancy's_formation_energy_with_no_guest_eV": {"r²SCAN": 1.78, "PBEsol": 2.27, "RPBE": 1.76}, "in_r²SCAN": {"with_no_vacancy": {"distance_from_the_site_Å": 1.3, "neighbours": {"C": {"count": 2, "shortest_Å": 2.23, "mean_Å": 2.26}, "W": {"count": 8, "shortest_Å": 2.62, "mean_Å": 2.85}}, "charge_e": 0.49, "volume_Å³": 12.3, "moment_μB": 0.0}, "at_the_start": {"neighbours": {"C": {"count": 2, "shortest_Å": 2.1, "mean_Å": 2.13}, "W": {"count": 7, "shortest_Å": 2.8, "mean_Å": 2.99}}, "charge_e": 0.77, "volume_Å³": 13.7, "moment_μB": 0.0, "atoms_near": "C -0.60 1.49 -1.36; C -0.53 -2.02 -0.58; C 0.22 1.25 2.36; W 1.12 -0.83 2.43; W -0.85 -2.24 1.49; W 1.34 2.22 -1.16; W 2.15 1.46 1.33; W -2.54 -1.58 -0.71; W 1.31 -2.88 -0.40; W -2.49 0.79 -1.94; C 2.97 -0.43 1.32; C 2.45 -1.54 -1.72; W 0.17 3.32 1.22; C -1.88 2.79 1.21"}}}, {"hop": 2, "cell": 2, "between_sites_of": "W", "barrier_eV": {"r²SCAN": 0.79, "PBEsol": 0.66, "RPBE": 0.68}, "end_over_start_eV": {"r²SCAN": -0.51, "PBEsol": -0.47, "RPBE": -0.43}, "substitution_energy_eV": {"r²SCAN": 0.0, "PBEsol": 0.13, "RPBE": 0.14}, "binding_to_the_vacancy_eV": {"r²SCAN": -1.27, "PBEsol": -1.17, "RPBE": -1.14}, "activation_over_the_host's_own_atom_eV": {"r²SCAN": 1.04, "PBEsol": 0.87, "RPBE": 0.85}, "barrier_of_the_host's_own_atom_eV": {"r²SCAN": 1.02, "PBEsol": 0.95, "RPBE": 0.97}, "vacancy's_formation_energy_with_no_guest_eV": {"r²SCAN": -0.14, "PBEsol": 0.26, "RPBE": -0.09}, "log10_of_the_hop's_rate_per_s": {"100 °C": {"r²SCAN": 2.3, "PBEsol": 4.0, "RPBE": 3.7, "spread": 1.7}, "400 °C": {"r²SCAN": 7.3, "PBEsol": 8.2, "RPBE": 8.0, "spread": 0.9}}, "in_r²SCAN": {"with_no_vacancy": {"distance_from_the_site_Å": 0.5, "neighbours": {"C": {"count": 1, "shortest_Å": 2.42, "mean_Å": 2.42}, "W": {"count": 9, "shortest_Å": 2.54, "mean_Å": 2.7}}, "charge_e": -0.11, "volume_Å³": 12.6, "moment_μB": 0.0}, "at_the_start": {"neighbours": {"C": {"count": 1, "shortest_Å": 2.23, "mean_Å": 2.23}, "W": {"count": 8, "shortest_Å": 2.56, "mean_Å": 2.76}}, "charge_e": 0.22, "volume_Å³": 12.7, "moment_μB": 0.0, "atoms_near": "C 2.22 0.05 0.18; C -2.11 -1.28 -0.53; W 1.10 -0.82 2.17; W -0.45 2.34 -1.10; W 1.80 0.39 -1.90; W -1.08 1.57 1.91; C -0.29 -2.34 1.47; C 0.81 -1.47 -2.23; W -1.13 -0.68 -2.49; W -2.71 0.66 -0.45; W 1.83 2.19 0.62; W -2.17 -1.31 1.60; C -0.04 3.09 0.98; W -1.07 -3.09 -0.39; C -3.04 0.73 1.72"}, "at_the_top": {"neighbours": {"C": {"count": 2, "shortest_Å": 2.08, "mean_Å": 2.12}, "W": {"count": 5, "shortest_Å": 2.55, "mean_Å": 2.77}}, "charge_e": 0.74, "volume_Å³": 12.2, "moment_μB": 0.0, "atoms_near": "C 0.38 -0.30 -2.02; C 1.74 1.18 0.45; C -0.77 -1.26 2.01; W 0.49 0.48 2.45; C -2.56 -0.25 -0.29; W -1.47 -2.18 0.08; W 1.34 1.58 -1.64; W -1.59 0.54 -2.25; W -2.65 -0.29 1.85; W 2.26 -1.25 -2.33; W 0.80 -2.77 1.94; W -0.52 -2.18 -2.68; W -3.08 1.73 -0.13; W -0.93 3.38 -0.76"}, "moving_most_across_the_top": "the guest", "at_the_end": {"neighbours": {"C": {"count": 2, "shortest_Å": 2.08, "mean_Å": 2.16}, "W": {"count": 8, "shortest_Å": 2.66, "mean_Å": 2.83}}, "charge_e": 0.36, "volume_Å³": 12.8, "moment_μB": 0.0}, "jump_Å": 2.63, "neighbours_left_behind": 6, "other_atoms_that_moved_over_1_Å": [], "band": [[0.0, 0.0], [0.1, 0.05], [0.5, 0.37], [0.9, 0.67], [1.3, 0.81], [1.7, 0.59], [2.2, 0.05], [2.5, -0.39], [2.6, -0.46]], "moved_with_spin": false, "rise_in_the_cell's_pressure_from_start_to_top_GPa": 0.05, "estimated_change_at_a_relaxed_volume_eV": {"barrier": 0.0}}}, {"hop": 3, "cell": 3, "between_sites_of": "W", "no_barrier": "From both sites the guest relaxed to within 1 Å of one place, so it makes no hop between them.", "no_binding": "The guest's places with and without the vacancy are 1.8 Å apart, so the difference between two sites might count as binding.", "doubts": ["At the start, the guest lies over 1 Å from its place in the hop of the host's own atom."], "substitution_energy_eV": {"r²SCAN": 0.26, "PBEsol": 0.3, "RPBE": 0.36}, "barrier_of_the_host's_own_atom_eV": {"r²SCAN": 0.36, "PBEsol": 0.34, "RPBE": 0.36}, "vacancy's_formation_energy_with_no_guest_eV": {"r²SCAN": 1.84, "PBEsol": 2.07, "RPBE": 1.82}, "in_r²SCAN": {"with_no_vacancy": {"distance_from_the_site_Å": 0.1, "neighbours": {"C": {"count": 2, "shortest_Å": 2.17, "mean_Å": 2.17}, "W": {"count": 9, "shortest_Å": 2.49, "mean_Å": 2.92}}, "charge_e": 0.42, "volume_Å³": 12.8, "moment_μB": 0.0}, "at_the_start": {"neighbours": {"C": {"count": 1, "shortest_Å": 2.3, "mean_Å": 2.3}, "W": {"count": 8, "shortest_Å": 2.88, "mean_Å": 3.06}}, "charge_e": 0.36, "volume_Å³": 16.5, "moment_μB": 0.0, "atoms_near": "C -1.62 1.48 0.68; C 2.30 0.44 1.51; W 1.29 2.14 -1.45; W 2.86 0.41 -0.48; W -1.16 0.40 -2.68; W -2.98 0.08 -0.24; W -1.82 0.39 2.41; C 0.07 -1.33 -2.74; W -1.59 2.54 -1.09; W 2.36 -1.66 1.48; W -1.99 -2.35 1.07; W -0.40 3.05 1.44; C -2.68 -1.97 -0.82; W -0.06 -1.57 3.10; C 1.80 -3.09 -0.01; W -1.04 -2.86 -1.88"}}}, {"hop": 4, "cell": 3, "between_sites_of": "W", "no_barrier": "From both sites the guest relaxed to within 1 Å of one place, so it makes no hop between them.", "no_binding": "The guest's places with and without the vacancy are 2.6 Å apart, so the difference between two sites would count as binding.", "doubts": ["At the start, the guest lies over 1 Å from its place in the hop of the host's own atom."], "substitution_energy_eV": {"r²SCAN": 1.1, "PBEsol": 1.19, "RPBE": 1.16}, "barrier_of_the_host's_own_atom_eV": {"r²SCAN": 0.66, "PBEsol": 0.6, "RPBE": 0.65}, "vacancy's_formation_energy_with_no_guest_eV": {"r²SCAN": 0.94, "PBEsol": 1.28, "RPBE": 0.91}, "in_r²SCAN": {"with_no_vacancy": {"distance_from_the_site_Å": 0.4, "neighbours": {"C": {"count": 2, "shortest_Å": 2.18, "mean_Å": 2.23}, "W": {"count": 10, "shortest_Å": 2.6, "mean_Å": 2.89}}, "charge_e": 0.53, "volume_Å³": 11.6, "moment_μB": 0.0}, "at_the_start": {"neighbours": {"C": {"count": 2, "shortest_Å": 2.04, "mean_Å": 2.07}, "W": {"count": 7, "shortest_Å": 2.61, "mean_Å": 2.89}}, "charge_e": 0.55, "volume_Å³": 13.0, "moment_μB": 0.0, "atoms_near": "C 0.98 -1.58 0.84; C -0.87 0.17 -1.91; W -0.78 1.89 1.63; W 1.85 1.90 0.24; W -2.04 -1.39 -1.06; W 1.34 -0.19 2.46; W -0.87 -2.50 1.59; C 2.40 1.11 -1.60; W 0.59 1.58 -2.62; W 1.06 -2.95 -0.75; C 1.25 1.93 2.27; W -0.06 -1.42 -2.98; C -1.04 -3.11 -0.46; W -2.15 1.89 -1.92"}}}], "run_times": ["r²SCAN relaxations and elastic bands in our DFT code, for a hop into a vacancy, 4 runs (107 atoms): 27 to 54 s each on one H200.", "searches for lower electronic states, and single points in r²SCAN, PBEsol and RPBE, in our DFT code, 7 runs (107 to 108 atoms): 27 to 97 s each on one H200.", "a search for paths on the learned potential PET-MAD-S 1.6, 4 runs (107 atoms): 57 to 614 s each on 4 vCPUs (AMD EPYC, Intel Xeon).", "r²SCAN relaxations and elastic bands in our DFT code, for a hop into a vacancy, 4 runs (107 atoms): 15 to 26 s each on one H100.", "searches for lower electronic states, and single points in r²SCAN, PBEsol and RPBE, in our DFT code, 8 runs (107 to 108 atoms): 28 to 79 s each on one H100.", "r²SCAN relaxations in our DFT code, of a guest on the host's site, 4 runs (108 atoms): 146 to 407 s each on 8 vCPUs (AMD EPYC, AMD EPYC 9755, Intel Xeon).", "r²SCAN relaxation of an element's crystal in our DFT code, 2 runs (1 to 4 atoms): 9 to 23 s each on 8 vCPUs (AMD EPYC).", "PBEsol relaxation of an element's crystal in our DFT code, 2 runs (1 to 4 atoms): 7 to 18 s each on 8 vCPUs (AMD EPYC).", "RPBE relaxation of an element's crystal in our DFT code, 2 runs (1 to 4 atoms): 8 to 18 s each on 8 vCPUs (AMD EPYC)."]}